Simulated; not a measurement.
{"formula": "Hg2SO4", "space_group": "P2/c", "property": "dielectric response", "method": {"name": "r²SCAN perturbation theory for the field, and r²SCAN+rVV10 finite displacements for the vibrations, at 0 K", "program": "dft", "known_error": "In our tests against measurements, in r²SCAN, electronic permittivities of main-group and closed-shell compounds were typically 4% too high (65 crystals), and static ones under 20 were 4% off (85, mostly measured at room temperature)."}, "notes": ["The indices and the reflectance, at normal incidence, hold well below the gap and above the vibrations, and the polarisability is by Clausius and Mossotti's relation. A single permittivity is a mean over directions, and the single index and the reflectance follow from the mean electronic permittivity. The principal indices are listed lowest first, and the birefringence is their spread.", "Tensors have x along a and y in the plane of a and b, and a Born tensor is that of the atom at its site's listed position, with a row for each direction of the field. An element's sites are numbered in the structure's order.", "The listed frequencies are harmonic, at Γ and transverse, with each degenerate set given once. Stability away from Γ wasn't calculated.", "The values leave out spin–orbit coupling.", "The remaining notes are on the crystal's structure and ground state.", "The gap in r²SCAN+rVV10 is typically 20 to 30% too narrow, by our tests."], "structure": {"cell": {"a": 6.309, "b": 4.366, "c": 8.332, "beta": 92.38}, "sites": [["Hg", "4g", 0.3089, 0.061, 0.0267], ["S", "2e", 0, 0.4402, 0.25], ["O", "4g", 0.0025, 0.2343, 0.1043], ["O", "4g", 0.1961, 0.3811, 0.7595]], "relaxed_in": "r²SCAN+rVV10", "starting_structure": "a measured one from the Crystallography Open Database"}, "values": {"static_permittivity": 11.3, "electronic_permittivity": 3.86, "ionic_permittivity": 7.48, "refractive_index": 1.97, "principal_refractive_indices": [1.829, 1.832, 2.211], "birefringence": 0.382, "reflectance_below_the_gap": 0.106, "electronic_polarisability_Å3_per_formula_unit": 13.4, "static_permittivity_tensor": [[9.71, 0, 0], [0, 13.1, 0], [0, 0, 11.2]], "electronic_permittivity_tensor": [[4.79, 0, -0.38], [0, 3.35, 0], [-0.38, 0, 3.44]], "born_charges_e": [{"site": "Hg", "mean": 1.76, "tensor": [[2.44, -0.16, -0.02], [-0.29, 1.39, -0.2], [-0.29, -0.01, 1.45]]}, {"site": "S", "mean": 4.15, "tensor": [[3.46, 0, -1.37], [0, 4.46, 0], [0.05, 0, 4.54]]}, {"site": "O1", "mean": -2.08, "tensor": [[-2.14, 0.4, 0.66], [0.25, -1.8, -1.05], [0.32, -1.16, -2.3]]}, {"site": "O2", "mean": -1.76, "tensor": [[-2.04, 0.99, 0.05], [0.89, -1.82, 0.17], [-0.06, 0.09, -1.41]]}], "infrared_active_frequencies_cm-1": [33, 39, 64, 86, 97, 107, 140, 224, 240, 418, 511, 564, 587, 642, 927, 938, 1068, 1184], "permittivity_that_each_adds": [0.2, 0.74, 0.62, 1.9, 1.63, 0.66, 0.16, 0.01, 0.79, 0.0, 0.01, 0.03, 0.07, 0.08, 0.27, 0.06, 0.14, 0.11], "other_optical_frequencies_cm-1": [39, 41, 43, 47, 98, 148, 163, 184, 189, 195, 252, 270, 433, 508, 565, 612, 640, 950, 1044, 1068, 1181], "highest_polar_longitudinal_frequency_cm-1": 1226}, "measured": ["Measured: refractive index 1.81 (at 589 nm, middle principal value).", "Measured: refractive index 1.796 (at 589 nm, least principal value).", "Measured: refractive index 2.21 (at 589 nm, greatest principal value)."], "ground_state": {"method": "r²SCAN+rVV10", "program": "dft", "energy_above_hull_meV_per_atom": 0, "magnetic_order": "none"}, "notes_on_the_results": {"notes": ["Of the 7.48 that the ions add to the mean permittivity, 1.90 comes from the vibration at 86 cm⁻¹ (kinetic energy 62% O, 21% S and 17% Hg), 1.63 from that at 97 cm⁻¹ (53% O, 29% Hg and 18% S) and 0.79 from that at 240 cm⁻¹ (70% O, 19% S and 11% Hg). The lowest vibration that adds 0.1 or more is at 33 cm⁻¹ (98% Hg), and adds 0.20. The polar vibrations' mean frequency, weighted by what each adds and taken over inverse squares, is 75 cm⁻¹.", "The lowest optical vibration's kinetic energy is 98% Hg, and the highest one's 54% O and 46% S.", "The structure's symmetry forbids piezoelectricity."]}, "run_times": {"this_property": ["r²SCAN+rVV10 finite-difference Γ-point phonons with their ground state (14 atoms, 48 k-points): 67 s on 16 vCPUs (AMD EPYC).", "r²SCAN DFPT permittivity and Born charges with their ground state (14 atoms, 48 k-points, further k-points of its own for the field's response): 35 s on 16 vCPUs (AMD EPYC).", "Together these used 27 vCPU-minutes."]}}